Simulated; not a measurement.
{"formula": "Na2Al2O(BO3)2", "space_group": "P-31c", "property": "effective masses", "method": {"name": "r²SCAN without spin–orbit coupling or phonons, as the bare bands' conductivity masses, averaged over each edge's carriers at 300 K", "program": "The DFT code and BoltzTraP2 26.3.1", "known_error": "We have no test on bands as narrow as its holes', whose masses depend strongly on the functional, and whose real carriers often hop as small polarons, while in our tests the electrons' masses of 12 semiconductors were 8% off HSE06's."}, "notes": ["A carrier's mass is the harmonic mean over directions.", "The distance to the next band is the least at one k-point, among the states within 0.1 eV of the edge.", "Coordinates of k are in the reciprocal axes of the conventional cell.", "The remaining notes are on the crystal's structure and ground state.", "The gap in r²SCAN is typically 20 to 30% too narrow, by our tests."], "values": {"electron_mass_mₑ": 0.54, "electron_masses_by_direction_mₑ": {"in the ab plane": 0.56, "along c": 0.48}, "electron_density_of_states_mass_mₑ": 0.53, "effective_density_of_conduction_states_at_300_K_per_cm3": 9.7e+18, "conduction_bottom_at": "Γ", "distance_to_the_next_conduction_band_eV": 0.56, "hole_mass_mₑ": 8.9, "hole_masses_by_direction_mₑ": {"in the ab plane": 21, "along c": 4.1}, "hole_density_of_states_mass_mₑ": 13, "effective_density_of_valence_states_at_300_K_per_cm3": 1.2e+21, "valence_top_at": "near k = (0.66, −0.32, 0.02)", "distance_to_the_next_valence_band_eV": 0.0}, "structure": {"cell": {"a": 4.821, "c": 15.237}, "sites": [["Na", "2a", 0, 0, 0.25], ["Na", "2b", 0, 0, 0], ["Al", "4f", "1/3", "2/3", 0.1372], ["B", "4f", "1/3", "2/3", 0.6021], ["O", "2c", "1/3", "2/3", 0.25], ["O", "12i", 0.0394, 0.3923, 0.6022]], "relaxed_in": "r²SCAN", "starting_structure": "a measured one from the Crystallography Open Database"}, "ground_state": {"method": "r²SCAN", "program": "dft", "energy_above_hull_meV_per_atom": 12, "magnetic_order": "none"}, "run_times": {"this_property": ["r²SCAN single point with band energies, 6 runs (26 atoms, 48 k-points): from 6 s (bands at 38 k-points) to 29 s (bands at 320 k-points) on 16 vCPUs (AMD EPYC), summing to 1.7 min.", "r²SCAN single point with band energies (26 atoms, 48 k-points, bands at 1 k-point): 14 s on 4 vCPUs (AMD EPYC).", "BoltzTraP2, band interpolation and Boltzmann transport (26 atoms, 10 bands, 382 irreducible k-points): 13 s on 4 vCPUs (Intel Xeon).", "Together these used 28 vCPU-minutes."]}}